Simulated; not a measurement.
{"formula": "Te3Se", "space_group": "Im-3m", "property": "optical response and colour of a metal", "method": {"name": "r²SCAN+rVV10", "program": "dft", "known_error": "In our tests on 21 metals, its reflectance near 633 nm missed the measured one by 4 percentage points in the median, but by 19 to 28 in copper, TiN and AuAl₂, and in an earlier test by 38 in VN."}, "notes": ["The spectrum is that of independent particles, without local fields or spin–orbit coupling. The free electrons' damping isn't calculated, but taken as 0.1 eV. The transitions between bands are smeared by 0.1 eV, and their lifetimes, which would smooth peaks and dips, are left out.", "A reflectance is a flat surface's at normal incidence, and the colour is that of its mirror reflection in daylight. They and ε are means over polarisations. The film is free-standing and has that mean ε, and the sunlight is AM1.5G. The sphere is far smaller than the wavelength, and a value for a range is a mean over photon energy.", "The lowest plasmon is taken as the first energy at which ε₁ rises through zero with an ε₂ under 2, or under 5 if that zero is sharp. The strongest peak of energy loss can lie far higher."], "structure": {"cell": {"a": 6.169}, "sites": [["Te", "6b", 0, 0.5, 0.5], ["Se", "2a", 0, 0, 0]], "relaxed_in": "r²SCAN+rVV10", "starting_structure": "a calculated one from the Alexandria database"}, "values": {"unscreened_plasma_energy_of_free_electrons_eV": 10.43, "lowest_plasmon_eV": 5.72, "interband_onset_eV": null, "reflectance_percent": {"450 nm": 96, "550 nm": 96, "633 nm": 97, "650 nm": 97}, "permittivity_at_633_nm": {"ε1": -33, "ε2": 3.5}, "interband_ε2": {"0.5 eV": 115, "0.75 eV": 37, "1 eV": 14, "1.25 eV": 7.2, "1.5 eV": 4.2, "2 eV": 2.0, "3 eV": 0.68, "5 eV": 0.18}, "plasmonic_quality_−ε1/ε2_at_633_nm": 9.6, "colour_CIELAB": {"L*": 99, "a*": 0, "b*": 0, "C*": 0}, "sunlight_absorbed_by_an_opaque_piece_percent": 3, "daylight_through_a_10_nm_film_percent": 27, "absorption_of_a_small_sphere_in_water_um2_per_um3": {"400 to 700 nm": 2.0, "700 to 1350 nm": 0.31}, "mean_interband_ε2_from_800_to_2500_nm": 27}, "ground_state": {"method": "r²SCAN+rVV10", "program": "dft", "energy_above_hull_meV_per_atom": 122, "magnetic_order": "none"}, "notes_on_the_results": {"notes": ["With the transitions between bands, the lowest plasmon lies at 5.72 eV, where the mean ε₁ rises through zero and ε₂, with the free electrons' part, is 0.30.", "Up to 8 eV, the mean ε₂ of the transitions between bands has a local peak of 8.7 at 7.6 eV. It is already over 1 at 0.3 eV, the lowest energy that is looked at, so no onset is given. But it falls under 1 higher up. Counting only energies below 5 eV, it stays there longest from 2.66 eV, and that stretch ends at 6.79 eV. A clear window, in which it stays under 1 just above the plasmon, is looked for only where the plasmon lies under 5 eV.", "Between 0.5 and 5 eV, a small sphere of it in water absorbs with its most prominent peak at 4.51 eV, where its cross-section for each volume is 1480 μm² per μm³ and ε is −3.5 + 0.33i. The sphere's plasmon needs ε₁ near −3.5 and a small ε₂."]}, "run_times": {"this_property": ["r²SCAN+rVV10 single point with independent-particle optics (4 atoms, 8×8×8 k-mesh, 69 bands, k·p interpolation between the k-points): 28 s on 4 vCPUs (AMD EPYC)."]}}